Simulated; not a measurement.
{"formula": "ZrNbBi", "space_group": "I4/mmm", "property": "orbital make-up of the electronic states", "method": {"name": "r²SCAN, with Löwdin's projections of the states", "program": "our DFT code", "known_error": "In our tests on 61 crystals, our DFT code and VASP agreed within 0.05 eV on a centre and 1 point on a share nine times in ten, but another choice of orbitals often changes a share by 10 to 60% of itself, and typically moves a centre by 0.1 eV, or by 0.3 for an early metal's d and 0.7 for a metal's p."}, "notes": ["Our DFT code projects the states on free atoms' orbitals, made orthogonal by Löwdin's method, and our own script averages over energy, so counts and shares are approximate.", "A shell's centre is the mean energy of the middle 80% of its filled states, over all its element's atoms, and its marks are the means around their 10% and 90% points. Its count includes its share of the bonds, so a formally empty shell has one too.", "Energies are from the Fermi level, and states are counted down to −17 eV. A shell may have gaps between its marks, so its centre is a mean and needn't be a level. Weight in a distant band can pull a mark far out, and the centre too.", "Densities of states are of both spins, and are converged to about 5%, except beside narrow peaks and in dips. Those at the Fermi level are averaged over about 0.1 eV, so beside a steep edge they take in its tail.", "The rest of the states lies in shells that aren't named, such as most elements' outer s, or in no orbital, as between the atoms. Most metals' empty p shells aren't projected on, so their neighbours' counts and shares take in part of that weight.", "These states are calculated without spin–orbit coupling, which would split Bi 6p."], "structure": {"cell": {"a": 4.239, "c": 15.014}, "sites": [["Zr", "4e", 0, 0, 0.1559], ["Nb", "4c", 0, 0.5, 0], ["Bi", "4e", 0, 0, 0.3579]], "relaxed_in": "r²SCAN", "starting_structure": "a calculated one from the Alexandria database"}, "values": {"filled_shells": {"Zr 4d": {"electrons_per_atom": 3.2, "centre_eV": -2.05, "lower_mark_eV": -5.5, "upper_mark_eV": -0.4}, "Nb 4d": {"electrons_per_atom": 4.3, "centre_eV": -1.91, "lower_mark_eV": -4.3, "upper_mark_eV": -0.6}, "Bi 6s": {"electrons_per_atom": 1.5, "centre_eV": -12.0, "lower_mark_eV": -12.4, "upper_mark_eV": -10.5}, "Bi 6p": {"electrons_per_atom": 3.6, "centre_eV": -3.79, "lower_mark_eV": -5.3, "upper_mark_eV": -2.0}}, "states_at_the_fermi_level_per_eV_per_atom": 0.52, "mean_states_per_eV_per_atom_in_ranges_from_the_fermi_level": {"−1.5 to 0 eV": 0.89, "−0.3 to 0 eV": 0.55, "0 to 0.3 eV": 0.54, "0 to 1.5 eV": 0.69}, "shares_at_the_fermi_level_percent": {"Zr 4d": 49, "Nb 4d": 38, "Bi 6p": 7, "Bi 6s": 1, "the rest": 5}, "states_at_the_fermi_level_per_eV_per_atom_of_its_element": {"Zr 4d": 0.77, "Nb 4d": 0.6, "Bi 6s": 0.01, "Bi 6p": 0.1}}, "ground_state": {"method": "r²SCAN", "program": "our DFT code", "energy_above_hull_meV_per_atom": 44, "magnetic_order": "none"}, "notes_on_the_results": {"notes": ["Within 1.5 eV of the Fermi level the density of states, per eV and atom and averaged over about 0.1 eV, is highest (1.30) at −1.30 eV. It stays above half of that from −1.73 to −0.58 eV, which reaches beyond those 1.5 eV. Within 1.5 eV of the Fermi level it is lowest (0.48) at +0.55 eV."]}, "run_times": {"this_property": ["Our DFT code, r²SCAN single point with density of states (6 atoms, 9×9×9 k-mesh, 16×16×16 k-mesh for the density of states): 13 s on 16 vCPUs (AMD EPYC)."]}}